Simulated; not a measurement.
{"formula": "Nb2Be17", "space_group": "R-3m", "property": "orbital make-up of the electronic states", "method": {"name": "r²SCAN, with Löwdin's projections of the states", "program": "our DFT code", "known_error": "In our tests on 61 crystals, our DFT code and VASP agreed within 0.05 eV on a centre and 1 point on a share nine times in ten, but another choice of orbitals often changes a share by 10 to 60% of itself, and typically moves a centre by 0.1 eV, or by 0.3 for an early metal's d and 0.7 for a metal's p."}, "notes": ["Our DFT code projects the states on free atoms' orbitals, made orthogonal by Löwdin's method, and our own script averages over energy, so counts and shares are approximate.", "A shell's centre is the mean energy of the middle 80% of its filled states, over all its element's atoms, and its marks are the means around their 10% and 90% points. Its count includes its share of the bonds, so a formally empty shell has one too.", "Energies are from the Fermi level, and states are counted down to −17 eV. A shell may have gaps between its marks, so its centre is a mean and needn't be a level. Weight in a distant band can pull a mark far out, and the centre too.", "Densities of states are of both spins, and are converged to about 5%, except beside narrow peaks and in dips. Those at the Fermi level are averaged over about 0.1 eV, so beside a steep edge they take in its tail."], "caution": "Some of these results are doubtful; see the notes after them.", "structure": {"cell": {"a": 7.368, "c": 10.727}, "sites": [["Nb", "6c", 0, 0, 0.34], ["Be", "6c", 0, 0, 0.0989], ["Be", "9d", 0.5, 0, 0.5], ["Be", "18f", 0.2943, 0, 0], ["Be", "18h", 0.1641, 0.8359, 0.489]], "relaxed_in": "r²SCAN", "starting_structure": "a calculated one from the Materials Project"}, "values": {"filled_shells": {"Nb 4d": {"electrons_per_atom": 4.1, "centre_eV": -2.46, "lower_mark_eV": -5.4, "upper_mark_eV": -0.5}}, "states_at_the_fermi_level_per_eV_per_atom": 0.2, "mean_states_per_eV_per_atom_in_ranges_from_the_fermi_level": {"−1.5 to 0 eV": 0.2, "−0.3 to 0 eV": 0.21, "0 to 0.3 eV": 0.17, "0 to 1.5 eV": 0.22}, "shares_at_the_fermi_level_percent": {"Nb 4d": 51, "the rest": 49}, "states_at_the_fermi_level_per_eV_per_atom_of_its_element": {"Nb 4d": 0.99}}, "ground_state": {"method": "r²SCAN", "program": "our DFT code", "energy_above_hull_meV_per_atom": 0, "magnetic_order": "none"}, "notes_on_the_results": {"notes": ["Within 1.5 eV of the Fermi level the density of states, per eV and atom and averaged over about 0.1 eV, is highest (0.33) at the lower end of that range. Within 1.5 eV of the Fermi level it is lowest (0.12) at +0.40 eV.", "The rest of the states lies in shells that aren't named, such as most elements' outer s, or in no orbital, as between the atoms. At the Fermi level it is so large that the named shells are a poor description. Most metals' empty p shells aren't projected on, so their neighbours' counts and shares take in part of that weight."]}, "run_times": {"this_property": ["Our DFT code, r²SCAN single point with density of states (19 atoms, 7×7×7 k-mesh, 12×12×12 k-mesh for the density of states): 11 s on 16 vCPUs (AMD EPYC)."]}}